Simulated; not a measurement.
{"series": "dissociative adsorption, as the reaction changes (crystal: AlN; face: (11-20); cover of the other sites: none; at two bonded surface atoms (bare Al and bare N))", "what_changes": "the reaction", "about": "These values are gathered from the members' own records, and the series may have further members that aren't given here. A pair of members is compared in the methods that have both. The methods disagree on it if two put it in opposite orders, each by more than any stated margin, and it's otherwise too close to tell if one is within that margin. Signs are counted likewise. A percentage is null where the mean size is within the margin. Agreement between methods doesn't show that they're right.", "quantities": [{"quantity": "the barrier from the lowest earlier minimum on the surface to the saddle, in eV", "methods_and_checks": ["Plane-wave PAW DFT on slabs in the DFT code, with no zero-point terms. A learned potential proposed the structures, r²SCAN+rVV10 converged them, and any other method is a single point on those. This sort of step missed our check against measurements. Against 3 measured activation energies of hydrides' and HCl's sticking on Si(001) and Ge(001), with zero-point terms added and the lowest of our mechanisms for each, r²SCAN+rVV10 was off by 0.33 eV on average (98% of their mean size), and too low in each. On the same structures the error was 0.26 eV (77%) in HSE06-D3(BJ), 0.21 eV (62%) in rev-vdW-DF2, 0.19 eV (57%) in RPBE. An apparent activation energy of sticking is only a rough measure of the saddle's energy from the gas. RPBE has no dispersion term, so can put a state that dispersion binds, as it does a large adsorbed molecule, far too high. The methods' agreement is therefore also counted without it."], "members": [{"member": "Al(CH₃)₃(g) → Al(CH₃)₂* + CH₃*", "note": "No stable product was found."}, {"member": "Ga(CH₃)₃(g) → Ga(CH₃)₂* + CH₃*", "note": "No saddle was found, and the barrier is unknown."}, {"member": "H₂O(g) → OH* + H*", "note": "No saddle was found, and the barrier is unknown."}, {"member": "In(CH₃)₃(g) → In(CH₃)₂* + CH₃*", "note": "Only a part of the step has a saddle."}, {"member": "NH₃(g) → NH₂* + H*", "r²SCAN+rVV10": 1.29, "HSE06-D3(BJ)": 1.32, "rev-vdW-DF2": 1.27, "RPBE": 1.22, "ωB97M-V": 1.4}, {"member": "SiH₄(g) → SiH₃* + H*", "r²SCAN+rVV10": 0.07, "HSE06-D3(BJ)": 0.07, "rev-vdW-DF2": 0.07, "RPBE": 0.07, "ωB97M-V": 0.07}], "agreement": {"margin": 0.03, "all methods but RPBE": {"on_each_member's_sign": {"agree": 2, "disagree": 0}, "on_each_pair's_order": {"agree": 1, "disagree": 0}}, "all methods": {"on_each_member's_sign": {"agree": 2, "disagree": 0}, "on_each_pair's_order": {"agree": 1, "disagree": 0}}, "HSE06-D3(BJ) against r²SCAN+rVV10": {"on_each_member's_sign": {"agree": 2, "disagree": 0}, "on_each_pair's_order": {"agree": 1, "disagree": 0}, "mean_difference": 0.015, "mean_absolute_difference_as_percent_of_the_mean_size": 2.2, "mean_absolute_difference_in_changes_between_members_as_percent_of_their_mean_size": 2.5}, "rev-vdW-DF2 against r²SCAN+rVV10": {"on_each_member's_sign": {"agree": 2, "disagree": 0}, "on_each_pair's_order": {"agree": 1, "disagree": 0}, "mean_difference": -0.01, "mean_absolute_difference_as_percent_of_the_mean_size": 1.5, "mean_absolute_difference_in_changes_between_members_as_percent_of_their_mean_size": 1.6}, "ωB97M-V against r²SCAN+rVV10": {"on_each_member's_sign": {"agree": 2, "disagree": 0}, "on_each_pair's_order": {"agree": 1, "disagree": 0}, "mean_difference": 0.055, "mean_absolute_difference_as_percent_of_the_mean_size": 8.1, "mean_absolute_difference_in_changes_between_members_as_percent_of_their_mean_size": 9.0}, "RPBE against r²SCAN+rVV10": {"on_each_member's_sign": {"agree": 2, "disagree": 0}, "on_each_pair's_order": {"agree": 1, "disagree": 0}, "mean_difference": -0.035, "mean_absolute_difference_as_percent_of_the_mean_size": 5.1, "mean_absolute_difference_in_changes_between_members_as_percent_of_their_mean_size": 5.7}}}, {"quantity": "the largest rise on the whole way from the reactants to the products, any desorption included, in eV", "methods_and_checks": ["Plane-wave PAW DFT on slabs in the DFT code, with no zero-point terms. A learned potential proposed the structures, r²SCAN+rVV10 converged them, and any other method is a single point on those. This sort of step missed our check against measurements. Against 3 measured activation energies of hydrides' and HCl's sticking on Si(001) and Ge(001), with zero-point terms added and the lowest of our mechanisms for each, r²SCAN+rVV10 was off by 0.33 eV on average (98% of their mean size), and too low in each. On the same structures the error was 0.26 eV (77%) in HSE06-D3(BJ), 0.21 eV (62%) in rev-vdW-DF2, 0.19 eV (57%) in RPBE. An apparent activation energy of sticking is only a rough measure of the saddle's energy from the gas. RPBE has no dispersion term, so can put a state that dispersion binds, as it does a large adsorbed molecule, far too high. The methods' agreement is therefore also counted without it."], "members": [{"member": "Al(CH₃)₃(g) → Al(CH₃)₂* + CH₃*", "note": "No stable product was found."}, {"member": "Ga(CH₃)₃(g) → Ga(CH₃)₂* + CH₃*", "note": "No saddle was found, and the barrier is unknown."}, {"member": "H₂O(g) → OH* + H*", "note": "No saddle was found, and the barrier is unknown."}, {"member": "In(CH₃)₃(g) → In(CH₃)₂* + CH₃*", "note": "Only a part of the step has a saddle."}, {"member": "NH₃(g) → NH₂* + H*", "r²SCAN+rVV10": 1.29, "HSE06-D3(BJ)": 1.32, "rev-vdW-DF2": 1.27, "RPBE": 1.22, "ωB97M-V": 1.4}, {"member": "SiH₄(g) → SiH₃* + H*", "r²SCAN+rVV10": 0.07, "HSE06-D3(BJ)": 0.07, "rev-vdW-DF2": 0.07, "RPBE": 0.07, "ωB97M-V": 0.07}], "agreement": {"margin": 0.03, "all methods but RPBE": {"on_each_member's_sign": {"agree": 2, "disagree": 0}, "on_each_pair's_order": {"agree": 1, "disagree": 0}}, "all methods": {"on_each_member's_sign": {"agree": 2, "disagree": 0}, "on_each_pair's_order": {"agree": 1, "disagree": 0}}, "HSE06-D3(BJ) against r²SCAN+rVV10": {"on_each_member's_sign": {"agree": 2, "disagree": 0}, "on_each_pair's_order": {"agree": 1, "disagree": 0}, "mean_difference": 0.015, "mean_absolute_difference_as_percent_of_the_mean_size": 2.2, "mean_absolute_difference_in_changes_between_members_as_percent_of_their_mean_size": 2.5}, "rev-vdW-DF2 against r²SCAN+rVV10": {"on_each_member's_sign": {"agree": 2, "disagree": 0}, "on_each_pair's_order": {"agree": 1, "disagree": 0}, "mean_difference": -0.01, "mean_absolute_difference_as_percent_of_the_mean_size": 1.5, "mean_absolute_difference_in_changes_between_members_as_percent_of_their_mean_size": 1.6}, "ωB97M-V against r²SCAN+rVV10": {"on_each_member's_sign": {"agree": 2, "disagree": 0}, "on_each_pair's_order": {"agree": 1, "disagree": 0}, "mean_difference": 0.055, "mean_absolute_difference_as_percent_of_the_mean_size": 8.1, "mean_absolute_difference_in_changes_between_members_as_percent_of_their_mean_size": 9.0}, "RPBE against r²SCAN+rVV10": {"on_each_member's_sign": {"agree": 2, "disagree": 0}, "on_each_pair's_order": {"agree": 1, "disagree": 0}, "mean_difference": -0.035, "mean_absolute_difference_as_percent_of_the_mean_size": 5.1, "mean_absolute_difference_in_changes_between_members_as_percent_of_their_mean_size": 5.7}}}, {"quantity": "the saddle's energy from the gas, in eV", "methods_and_checks": ["Plane-wave PAW DFT on slabs in the DFT code, with no zero-point terms. A learned potential proposed the structures, r²SCAN+rVV10 converged them, and any other method is a single point on those. This sort of step missed our check against measurements. Against 3 measured activation energies of hydrides' and HCl's sticking on Si(001) and Ge(001), with zero-point terms added and the lowest of our mechanisms for each, r²SCAN+rVV10 was off by 0.33 eV on average (98% of their mean size), and too low in each. On the same structures the error was 0.26 eV (77%) in HSE06-D3(BJ), 0.21 eV (62%) in rev-vdW-DF2, 0.19 eV (57%) in RPBE. An apparent activation energy of sticking is only a rough measure of the saddle's energy from the gas. RPBE has no dispersion term, so can put a state that dispersion binds, as it does a large adsorbed molecule, far too high. The methods' agreement is therefore also counted without it."], "members": [{"member": "Al(CH₃)₃(g) → Al(CH₃)₂* + CH₃*", "note": "No stable product was found."}, {"member": "Ga(CH₃)₃(g) → Ga(CH₃)₂* + CH₃*", "note": "No saddle was found, and the barrier is unknown."}, {"member": "H₂O(g) → OH* + H*", "note": "No saddle was found, and the barrier is unknown."}, {"member": "In(CH₃)₃(g) → In(CH₃)₂* + CH₃*", "note": "Only a part of the step has a saddle."}, {"member": "NH₃(g) → NH₂* + H*", "r²SCAN+rVV10": -0.7, "HSE06-D3(BJ)": -0.69, "rev-vdW-DF2": -0.59, "RPBE": -0.14, "ωB97M-V": -0.54}, {"member": "SiH₄(g) → SiH₃* + H*", "r²SCAN+rVV10": -0.82, "HSE06-D3(BJ)": -0.97, "rev-vdW-DF2": -0.68, "RPBE": -0.07, "ωB97M-V": -0.7}], "agreement": {"margin": 0.03, "all methods but RPBE": {"on_each_member's_sign": {"agree": 2, "disagree": 0}, "on_each_pair's_order": {"agree": 1, "disagree": 0}}, "all methods": {"on_each_member's_sign": {"agree": 2, "disagree": 0}, "on_each_pair's_order": {"agree": 0, "disagree": 1}}, "HSE06-D3(BJ) against r²SCAN+rVV10": {"on_each_member's_sign": {"agree": 2, "disagree": 0}, "on_each_pair's_order": {"agree": 1, "disagree": 0}, "mean_difference": -0.07, "mean_absolute_difference_as_percent_of_the_mean_size": 10.5, "mean_absolute_difference_in_changes_between_members_as_percent_of_their_mean_size": 133.3}, "rev-vdW-DF2 against r²SCAN+rVV10": {"on_each_member's_sign": {"agree": 2, "disagree": 0}, "on_each_pair's_order": {"agree": 1, "disagree": 0}, "mean_difference": 0.125, "mean_absolute_difference_as_percent_of_the_mean_size": 16.4, "mean_absolute_difference_in_changes_between_members_as_percent_of_their_mean_size": 25.0}, "ωB97M-V against r²SCAN+rVV10": {"on_each_member's_sign": {"agree": 2, "disagree": 0}, "on_each_pair's_order": {"agree": 1, "disagree": 0}, "mean_difference": 0.14, "mean_absolute_difference_as_percent_of_the_mean_size": 18.4, "mean_absolute_difference_in_changes_between_members_as_percent_of_their_mean_size": 33.3}, "RPBE against r²SCAN+rVV10": {"on_each_member's_sign": {"agree": 2, "disagree": 0}, "on_each_pair's_order": {"agree": 0, "disagree": 1}, "mean_difference": 0.655, "mean_absolute_difference_as_percent_of_the_mean_size": 86.2, "mean_absolute_difference_in_changes_between_members_as_percent_of_their_mean_size": 158.3}}}, {"quantity": "the adsorption energy, in eV", "methods_and_checks": ["Plane-wave PAW DFT on slabs in the DFT code, with no zero-point terms. A learned potential proposed the structures, r²SCAN+rVV10 converged them, and any other method is a single point on those. This sort of step missed our check against measurements. Against 3 measured activation energies of hydrides' and HCl's sticking on Si(001) and Ge(001), with zero-point terms added and the lowest of our mechanisms for each, r²SCAN+rVV10 was off by 0.33 eV on average (98% of their mean size), and too low in each. On the same structures the error was 0.26 eV (77%) in HSE06-D3(BJ), 0.21 eV (62%) in rev-vdW-DF2, 0.19 eV (57%) in RPBE. An apparent activation energy of sticking is only a rough measure of the saddle's energy from the gas. RPBE has no dispersion term, so can put a state that dispersion binds, as it does a large adsorbed molecule, far too high. The methods' agreement is therefore also counted without it."], "members": [{"member": "Al(CH₃)₃(g) → Al(CH₃)₂* + CH₃*", "r²SCAN+rVV10": -3.02, "HSE06-D3(BJ)": -3.25, "rev-vdW-DF2": -2.63, "RPBE": -1.46, "ωB97M-V": -2.98}, {"member": "Ga(CH₃)₃(g) → Ga(CH₃)₂* + CH₃*", "r²SCAN+rVV10": -2.36, "HSE06-D3(BJ)": -2.57, "rev-vdW-DF2": -1.98, "RPBE": -0.78, "ωB97M-V": -2.32}, {"member": "H₂O(g) → OH* + H*", "r²SCAN+rVV10": -1.97, "HSE06-D3(BJ)": -1.92, "rev-vdW-DF2": -1.82, "RPBE": -1.34, "ωB97M-V": -1.87}, {"member": "In(CH₃)₃(g) → In(CH₃)₂* + CH₃*", "note": "Its own record lists a doubt.", "r²SCAN+rVV10": -2.32, "HSE06-D3(BJ)": -2.52, "rev-vdW-DF2": -1.94, "RPBE": -0.7, "ωB97M-V": -2.28}, {"member": "NH₃(g) → NH₂* + H*", "r²SCAN+rVV10": -1.99, "HSE06-D3(BJ)": -2.01, "rev-vdW-DF2": -1.85, "RPBE": -1.36, "ωB97M-V": -1.94}, {"member": "SiH₄(g) → SiH₃* + H*", "r²SCAN+rVV10": -0.89, "HSE06-D3(BJ)": -1.04, "rev-vdW-DF2": -0.75, "RPBE": -0.14, "ωB97M-V": -0.77}], "agreement": {"margin": 0.03, "all methods but RPBE": {"on_each_member's_sign": {"agree": 6, "disagree": 0}, "on_each_pair's_order": {"agree": 14, "disagree": 0, "too_close_to_tell": 1}}, "all methods": {"on_each_member's_sign": {"agree": 6, "disagree": 0}, "on_each_pair's_order": {"agree": 10, "disagree": 4, "too_close_to_tell": 1}}, "HSE06-D3(BJ) against r²SCAN+rVV10": {"on_each_member's_sign": {"agree": 6, "disagree": 0}, "on_each_pair's_order": {"agree": 14, "disagree": 0, "too_close_to_tell": 1}, "mean_difference": -0.127, "mean_absolute_difference_as_percent_of_the_mean_size": 6.9, "mean_absolute_difference_in_changes_between_members_as_percent_of_their_mean_size": 16.6}, "rev-vdW-DF2 against r²SCAN+rVV10": {"on_each_member's_sign": {"agree": 6, "disagree": 0}, "on_each_pair's_order": {"agree": 14, "disagree": 0, "too_close_to_tell": 1}, "mean_difference": 0.263, "mean_absolute_difference_as_percent_of_the_mean_size": 12.6, "mean_absolute_difference_in_changes_between_members_as_percent_of_their_mean_size": 18.1}, "ωB97M-V against r²SCAN+rVV10": {"on_each_member's_sign": {"agree": 6, "disagree": 0}, "on_each_pair's_order": {"agree": 14, "disagree": 0, "too_close_to_tell": 1}, "mean_difference": 0.065, "mean_absolute_difference_as_percent_of_the_mean_size": 3.1, "mean_absolute_difference_in_changes_between_members_as_percent_of_their_mean_size": 4.9}, "RPBE against r²SCAN+rVV10": {"on_each_member's_sign": {"agree": 6, "disagree": 0}, "on_each_pair's_order": {"agree": 10, "disagree": 4, "too_close_to_tell": 1}, "mean_difference": 1.13, "mean_absolute_difference_as_percent_of_the_mean_size": 53.9, "mean_absolute_difference_in_changes_between_members_as_percent_of_their_mean_size": 70.9}}}, {"quantity": "the reaction energy, in eV", "methods_and_checks": ["Plane-wave PAW DFT on slabs in the DFT code, with no zero-point terms. A learned potential proposed the structures, r²SCAN+rVV10 converged them, and any other method is a single point on those. This sort of step missed our check against measurements. Against 3 measured activation energies of hydrides' and HCl's sticking on Si(001) and Ge(001), with zero-point terms added and the lowest of our mechanisms for each, r²SCAN+rVV10 was off by 0.33 eV on average (98% of their mean size), and too low in each. On the same structures the error was 0.26 eV (77%) in HSE06-D3(BJ), 0.21 eV (62%) in rev-vdW-DF2, 0.19 eV (57%) in RPBE. An apparent activation energy of sticking is only a rough measure of the saddle's energy from the gas. RPBE has no dispersion term, so can put a state that dispersion binds, as it does a large adsorbed molecule, far too high. The methods' agreement is therefore also counted without it."], "members": [{"member": "Ga(CH₃)₃(g) → Ga(CH₃)₂* + CH₃*", "r²SCAN+rVV10": -1.95, "HSE06-D3(BJ)": -2.19, "rev-vdW-DF2": -1.67, "RPBE": -0.44, "ωB97M-V": -2.0}, {"member": "H₂O(g) → OH* + H*", "r²SCAN+rVV10": -2.24, "HSE06-D3(BJ)": -2.18, "rev-vdW-DF2": -2.04, "RPBE": -1.65, "ωB97M-V": -2.19}, {"member": "NH₃(g) → NH₂* + H*", "r²SCAN+rVV10": -1.61, "HSE06-D3(BJ)": -1.62, "rev-vdW-DF2": -1.45, "RPBE": -1.02, "ωB97M-V": -1.6}, {"member": "SiH₄(g) → SiH₃* + H*", "r²SCAN+rVV10": -1.76, "HSE06-D3(BJ)": -1.92, "rev-vdW-DF2": -1.58, "RPBE": -0.88, "ωB97M-V": -1.78}], "agreement": {"margin": 0.03, "all methods but RPBE": {"on_each_member's_sign": {"agree": 4, "disagree": 0}, "on_each_pair's_order": {"agree": 5, "disagree": 0, "too_close_to_tell": 1}}, "all methods": {"on_each_member's_sign": {"agree": 4, "disagree": 0}, "on_each_pair's_order": {"agree": 2, "disagree": 3, "too_close_to_tell": 1}}, "HSE06-D3(BJ) against r²SCAN+rVV10": {"on_each_member's_sign": {"agree": 4, "disagree": 0}, "on_each_pair's_order": {"agree": 5, "disagree": 0, "too_close_to_tell": 1}, "mean_difference": -0.0875, "mean_absolute_difference_as_percent_of_the_mean_size": 6.2, "mean_absolute_difference_in_changes_between_members_as_percent_of_their_mean_size": 50.5}, "rev-vdW-DF2 against r²SCAN+rVV10": {"on_each_member's_sign": {"agree": 4, "disagree": 0}, "on_each_pair's_order": {"agree": 6, "disagree": 0}, "mean_difference": 0.205, "mean_absolute_difference_as_percent_of_the_mean_size": 10.8, "mean_absolute_difference_in_changes_between_members_as_percent_of_their_mean_size": 18.3}, "ωB97M-V against r²SCAN+rVV10": {"on_each_member's_sign": {"agree": 4, "disagree": 0}, "on_each_pair's_order": {"agree": 6, "disagree": 0}, "mean_difference": -0.0025, "mean_absolute_difference_as_percent_of_the_mean_size": 1.7, "mean_absolute_difference_in_changes_between_members_as_percent_of_their_mean_size": 15.9}, "RPBE against r²SCAN+rVV10": {"on_each_member's_sign": {"agree": 4, "disagree": 0}, "on_each_pair's_order": {"agree": 3, "disagree": 3}, "mean_difference": 0.893, "mean_absolute_difference_as_percent_of_the_mean_size": 47.2, "mean_absolute_difference_in_changes_between_members_as_percent_of_their_mean_size": 146.6}}}]}